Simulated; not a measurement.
{"material": "I4/mcm TiSb₂(110) on P6/mmm BaAg₅(10-10)", "family": "joints between two conductors", "design": {"substrate": "BaAg5", "film": "TiSb2", "fit": 1}, "method": "One abrupt interface between two stoichiometric slabs in vacuum, at 0 K, with the film strained to the substrate. Indices are on the axes of each space group's standard setting. Each crystal was relaxed beforehand in r²SCAN+rVV10 in VASP. The learned potential PET-MAD ranked its faces and endings, and with D3 chose the arrangement, and but for magnetic metals and some other magnets set the film's thinning and inner displacements and each slab's far face, which DFT holds as they are. r²SCAN+rVV10 in our DFT code (PAW, 480 eV, dipole correction) relaxed up to 6 Å on each side of the interface, and the same atoms of each slab alone, for up to three pairs of endings. The values are those of the pair with the highest work of separation less the cost of its two cuts, which is the potential's less what the bare slabs gain in DFT.", "check_against_measurements": {"summary": "The works were compared with published values for 30 pairs. The 6 pairs of solid elements, whose values rest on estimated surface energies, were 0.27 J/m² off (root mean square), but the 24 of a metal on a carbide, nitride or boride, mostly measured as liquid drops and then raised by 28% (the median by which the solid metals' calculated surface energies exceed their liquids' measured surface tensions), were 1.3 J/m² too high on average, and their differences hardly beat predicting none (1.15 against 1.26 J/m²). The work functions of 41 faces, nearly all of elements, were 0.31 eV off, and 0.11 eV too low on average. Works between other compounds, and the distance, are unchecked. About a fifth of the library was added after this comparison: most of its magnets, ordered alloys and semimetals, every crystal of over 24 atoms, and those with Pr, Nd or a noble gas.", "properties": {"work of separation": {"bar": "missed, with an error in a change of 1.18 J/m², against a bar of 0.45 and 1.44 for predicting no change", "least_change_taken_as_resolved": "1.45 J/m²"}, "contact potential": {"bar": "missed, with an error in a change of 0.41 eV, against a bar of 0.30 and 0.82 for predicting no change", "least_change_taken_as_resolved": "0.45 eV"}}}, "warnings": ["Nothing tests how far the two crystals would react in time, or whether this interface could be grown. Other faces, endings or oxygen contents can give very different values."], "substrate": {"formula": "BaAg5", "space_group": "P6/mmm", "lattice_lengths_A": [5.825, 5.825, 4.541], "face": "(10-10)", "cells_in_the_ending": 1, "outer_planes_before_relaxing": "Ag, Ag₂ at 0.8 Å, Ag at 1.7 Å", "on_the_relaxed_bare_face": "each element's outermost atom lies at a depth of 0.0 Å for Ag and 3.2 Å for Ba", "bare_work_function_eV": 4.16}, "film": {"formula": "TiSb2", "space_group": "I4/mcm", "lattice_lengths_A": [6.677, 6.677, 5.785], "face": "(110)", "cells_in_the_ending": 1, "outer_planes_before_relaxing": "Sb, Ti₂ at 0.9 Å, Sb at 1.9 Å", "on_the_relaxed_bare_face": "each element's outermost atom lies at a depth of 0.0 Å for Sb and 1.2 Å for Ti", "note": "The lattice lengths are the unstrained crystal's, and the bare levels the strained film's.", "bare_work_function_eV": 4.92}, "fit": "2 cells of TiSb₂(110) on 2 of BaAg₅(10-10), with [001] along [1-210], in 52.9 Å² and 72 atoms; the film is strained by +0.7% and −3.8% in the plane and +0.9% along its normal", "values": {"work_of_separation_J_per_m2": 1.75, "shortest_distance_across_A": 2.74, "contact_potential_eV": 0.76}, "standard_errors": {}, "definitions": {"work_of_separation_J_per_m2": "The energy to part the interface into two relaxed slabs, with the film still strained.", "shortest_distance_across_A": "The shortest distance between an atom of the substrate and one of the film.", "contact_potential_eV": "The film's work function less the substrate's, on the bare faces that join."}, "search": ["the learned potential PET-MAD, with D3's dispersion, relaxed 32 placings of 4 pairs of endings, and has a work of separation of 1.84 J/m² for this one", "BaAg₅ ends, before relaxing and in one cell of its face, in Ag, Ag₂ at 0.8 Å, Ag at 1.7 Å", "TiSb₂ ends, before relaxing and in one cell of its face, in Sb, Ti₂ at 0.9 Å, Sb at 1.9 Å"], "other_endings": ["in the same DFT with BaAg₅ ending in BaAg, Ag at 1.7 Å, Ag₂ at 2.5 Å and TiSb₂ ending in Sb₂, Sb at 1.4 Å, Ti₂ at 2.4 Å, which ranks 0.20 J/m² behind: contact potential +2.24 eV and work of separation 1.60 J/m², with a bare work function of 2.78 eV for BaAg₅, a bare work function of 5.02 eV for TiSb₂ and Sb–Ag nearest across (its joined cell's furthest atom, of Ba, moved 0.39 Å)", "in the same DFT with BaAg₅ ending in BaAg, Ag at 1.7 Å, Ag₂ at 2.5 Å, which ranks 0.42 J/m² behind: contact potential +2.14 eV and work of separation 1.33 J/m², with a bare work function of 2.78 eV for BaAg₅ and Sb–Ag nearest across (its joined cell's furthest atom, of Sb, moved 0.22 Å)"], "bonding": "shortest distance across 2.74 Å (Sb–Ag, the film's atom first); contacts within 1.17 times their covalent radii and 0.7 Å of both atoms' shortest: Sb–Ag 22.7 per nm² at 2.74–3.26 Å, Ti–Ag 22.7 per nm² at 3.02–3.31 Å", "structure": {"cell_A": [[0.0, 5.825, 0.0], [-9.081, 0.0, 0.0], [0.0, 0.0, 40.96]], "symbols": "Ba Ag Ag Ag Ag Ag Ba Ag Ag Ag Ag Ag Ba Ag Ag Ag Ag Ag Ba Ag Ag Ag Ag Ag Ba Ag Ag Ag Ag Ag Ba Ag Ag Ag Ag Ag Sb Sb Sb Ti Ti Sb Sb Sb Sb Ti Ti Sb Sb Sb Sb Ti Ti Sb Sb Sb Sb Ti Ti Sb Sb Sb Sb Ti Ti Sb Sb Sb Sb Ti Ti Sb", "substrate_atoms": 36, "positions_from_the_learned_potential_A": [[-4.54, 2.91, 6.79], [-2.27, 5.82, 6.95], [-4.54, 0.0, 8.61], [-2.27, 1.48, 9.38], [-2.27, 4.35, 9.39], [-4.54, 2.91, 10.19], [-4.54, 0.0, 11.9], [-2.27, 2.91, 11.9], [-4.54, 2.91, 13.58], [-2.27, 4.37, 14.42], [-2.27, 1.46, 14.42], [-4.54, 5.82, 15.26], [-4.54, 2.91, 16.97], [-2.27, 0.0, 16.9], [-4.54, 0.07, 18.49], [-2.12, 1.51, 19.37], [-2.41, 4.36, 19.39], [-4.54, 1.95, 20.47], [-9.08, 2.91, 6.79], [-6.82, 5.82, 6.95], [-0.0, 0.0, 8.61], [-6.81, 1.48, 9.38], [-6.81, 4.35, 9.39], [-0.0, 2.91, 10.19], [0.0, 0.0, 11.9], [-6.81, 2.91, 11.9], [0.0, 2.91, 13.58], [-6.81, 4.37, 14.42], [-6.81, 1.46, 14.42], [0.0, 5.82, 15.26], [-9.07, 2.9, 16.97], [-6.81, 5.82, 16.89], [-9.08, 5.76, 18.5], [-6.95, 1.48, 19.39], [-6.67, 4.33, 19.38], [-0.0, 3.85, 20.47], [-3.05, 4.36, 34.17], [-6.06, 4.36, 34.17], [-0.0, 4.36, 32.88], [-2.27, 5.82, 31.74], [-2.27, 2.9, 31.74], [-4.54, 4.36, 30.87], [-7.68, 4.35, 29.4], [-1.42, 4.37, 29.4], [-4.55, 4.36, 27.97], [-2.28, 2.91, 27.02], [-2.28, 5.82, 27.02], [-0.01, 4.36, 26.13], [-3.14, 4.35, 24.64], [-5.96, 4.35, 24.64], [-0.01, 4.37, 23.23], [-2.28, 5.82, 22.33], [-2.28, 2.91, 22.26], [-4.55, 4.56, 21.24], [-7.59, 1.44, 34.17], [-1.52, 1.45, 34.17], [-4.54, 1.45, 32.88], [-6.81, 2.9, 31.74], [-6.81, 5.82, 31.74], [-0.0, 1.45, 30.87], [-3.14, 1.44, 29.4], [-5.96, 1.46, 29.4], [-0.01, 1.45, 27.97], [-6.82, 5.82, 27.02], [-6.82, 2.91, 27.02], [-4.55, 1.45, 26.14], [-7.68, 1.47, 24.64], [-1.42, 1.47, 24.64], [-4.55, 1.45, 23.23], [-6.82, 2.91, 22.26], [-6.82, 5.82, 22.33], [-0.01, 1.24, 21.24]], "relaxed_positions_A": [[-4.54, 2.91, 6.79], [-2.27, 5.82, 6.95], [-4.54, 0.0, 8.61], [-2.27, 1.48, 9.38], [-2.27, 4.35, 9.39], [-4.54, 2.91, 10.19], [-4.54, 0.0, 11.9], [-2.27, 2.91, 11.9], [-4.54, 2.91, 13.58], [-2.27, 4.37, 14.42], [-2.27, 1.46, 14.42], [-4.54, 5.82, 15.26], [-4.54, 2.92, 17.03], [-2.27, 0.0, 16.9], [-4.54, 0.06, 18.53], [-2.15, 1.49, 19.4], [-2.39, 4.35, 19.41], [-4.54, 1.94, 20.54], [-9.08, 2.91, 6.79], [-6.82, 5.82, 6.95], [-0.0, 0.0, 8.61], [-6.81, 1.48, 9.38], [-6.81, 4.35, 9.39], [-0.0, 2.91, 10.19], [0.0, 0.0, 11.9], [-6.81, 2.91, 11.9], [0.0, 2.91, 13.58], [-6.81, 4.37, 14.42], [-6.81, 1.46, 14.42], [0.0, 5.82, 15.26], [-9.08, 2.91, 17.03], [-6.81, 5.83, 16.9], [-9.08, 5.76, 18.53], [-6.94, 1.48, 19.41], [-6.69, 4.34, 19.4], [-0.0, 3.86, 20.53], [-3.04, 4.36, 34.22], [-6.06, 4.36, 34.21], [0.0, 4.36, 32.92], [-2.27, 5.81, 31.79], [-2.27, 2.9, 31.79], [-4.54, 4.36, 30.92], [-7.68, 4.35, 29.45], [-1.42, 4.37, 29.45], [-4.55, 4.36, 28.02], [-2.28, 2.91, 27.07], [-2.27, 5.82, 27.07], [-0.0, 4.36, 26.18], [-3.14, 4.34, 24.67], [-5.95, 4.34, 24.67], [-0.0, 4.36, 23.28], [-2.28, 5.82, 22.35], [-2.27, 2.91, 22.28], [-4.54, 4.59, 21.24], [-7.58, 1.44, 34.22], [-1.51, 1.45, 34.21], [-4.54, 1.45, 32.92], [-6.81, 2.9, 31.79], [-6.81, 5.82, 31.79], [0.0, 1.45, 30.92], [-3.13, 1.44, 29.45], [-5.96, 1.46, 29.45], [-0.0, 1.45, 28.02], [-6.82, 5.82, 27.07], [-6.82, 2.91, 27.07], [-4.55, 1.45, 26.18], [-7.68, 1.47, 24.67], [-1.41, 1.47, 24.67], [-4.54, 1.46, 23.29], [-6.81, 2.91, 22.28], [-6.81, 5.82, 22.35], [-0.0, 1.22, 21.24]], "largest_force_eV_per_A": 0.021}, "run_times": ["structure search with the learned potential PET-MAD and D3 (72 atoms): 107 s on 16 vCPUs (AMD EPYC).", "r²SCAN+rVV10 relaxation of a slab in our DFT code, 7 runs (36 to 72 atoms): 29 to 135 s each on 16 vCPUs (AMD EPYC).", "r²SCAN+rVV10 single point of a slab in our DFT code, 7 runs (36 to 72 atoms): 27 to 252 s each on 16 vCPUs (AMD EPYC, Intel Xeon)."]}